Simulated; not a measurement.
{"formula": "CsLiZrCl6", "space_group": "P-31c", "property": "effective masses", "method": {"name": "r²SCAN+rVV10 without spin–orbit coupling or phonons, as the bare bands' conductivity masses, averaged over each edge's carriers at 300 K", "program": "The DFT code and BoltzTraP2 26.3.1"}, "notes": ["A carrier's mass is the harmonic mean over directions.", "The distance to the next band is the least at one k-point, among the states within 0.1 eV of the edge.", "A density-of-states mass gives the effective density of states at 300 K, and can lie under the conductivity mass where a band isn't parabolic.", "The remaining notes are on the crystal's structure and ground state.", "The gap of a halide in r²SCAN+rVV10 is typically 25 to 35% too narrow, by our tests."], "caution": "Some of these results are doubtful; see the notes after them.", "values": {"electron_mass_mₑ": 21, "electron_masses_by_direction_mₑ": {"in the ab plane": 23, "along c": 19}, "electron_density_of_states_mass_mₑ": 12, "effective_density_of_conduction_states_at_300_K_per_cm3": 1.1e+21, "conduction_bottom_at": "Γ", "distance_to_the_next_conduction_band_eV": 0.0, "hole_mass_mₑ": 11, "hole_masses_by_direction_mₑ": {"in the ab plane": 8.5, "along c": 30}, "hole_density_of_states_mass_mₑ": 13, "effective_density_of_valence_states_at_300_K_per_cm3": 1.2e+21, "valence_top_at": "M", "distance_to_the_next_valence_band_eV": 0.0}, "structure": {"cell": {"a": 6.507, "c": 15.472}, "sites": [["Cs", "2b", 0, 0, 0], ["Li", "2c", "1/3", "2/3", 0.25], ["Zr", "2d", "2/3", "1/3", 0.25], ["Cl", "12i", 0.0082, 0.3736, 0.6574]], "relaxed_in": "r²SCAN+rVV10", "starting_structure": "a calculated one from the Alexandria database"}, "ground_state": {"method": "r²SCAN+rVV10", "program": "dft", "energy_above_hull_meV_per_atom": 47, "magnetic_order": "none"}, "notes_on_the_results": {"on_the_method": {"known_error": "We have no test on bands as narrow as its electrons' and holes', whose masses depend strongly on the functional, and whose real carriers often hop as small polarons."}}, "run_times": {"this_property": ["r²SCAN+rVV10 single point with band energies, 5 runs (18 atoms, 32 k-points): from 13 s (bands at 18 k-points) to 72 s (bands at 104 k-points) on 16 vCPUs, summing to 2.7 min.", "BoltzTraP2, band interpolation and Boltzmann transport (18 atoms, 18 bands, 134 irreducible k-points): 5 s on 4 vCPUs (Intel Xeon).", "Together these used 44 vCPU-minutes."]}}